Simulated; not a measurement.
{"formula": "Ba3Pd2Zn4", "space_group": "C2/m", "property": "optical response and colour of a metal", "method": {"name": "r²SCAN", "program": "dft", "known_error": "In our tests on 21 metals, its reflectance near 633 nm missed the measured one by 4 percentage points in the median, but by 19 to 28 in copper, TiN and AuAl₂, and in an earlier test by 38 in VN."}, "notes": ["The spectrum is that of independent particles, without local fields or spin–orbit coupling. The free electrons' damping isn't calculated, but taken as 0.1 eV. The transitions between bands are smeared by 0.1 eV, and their lifetimes, which would smooth peaks and dips, are left out.", "A reflectance is a flat surface's at normal incidence, and the colour is that of its mirror reflection in daylight. They and ε are means over polarisations. The film is free-standing and has that mean ε, and the sunlight is AM1.5G. The sphere is far smaller than the wavelength, and a value for a range is a mean over photon energy.", "The lowest plasmon is taken as the first energy at which ε₁ rises through zero with an ε₂ under 2, or under 5 if that zero is sharp. The strongest peak of energy loss can lie far higher."], "structure": {"cell": {"a": 11.888, "b": 4.355, "c": 9.873, "beta": 110.95}, "sites": [["Ba", "2a", 0, 0, 0], ["Ba", "4i", 0.3932, 0, 0.3162], ["Pd", "4i", 0.3256, 0, 0.7042], ["Zn", "4i", 0.1663, 0, 0.4365], ["Zn", "4i", 0.2713, 0, 0.9384]], "relaxed_in": "r²SCAN", "starting_structure": "a calculated one from the Alexandria database"}, "values": {"unscreened_plasma_energy_of_free_electrons_eV": 3.18, "least_unscreened_plasma_energy_over_polarisations_eV": 2.33, "polarisation_of_plasmon_and_onset": "in the direction in which the crystal conducts best", "lowest_plasmon_eV": 6.67, "interband_onset_eV": null, "reflectance_percent": {"450 nm": 47, "550 nm": 57, "633 nm": 59, "650 nm": 59}, "permittivity_at_633_nm": {"ε1": -6.4, "ε2": 13}, "interband_ε2": {"0.5 eV": 73, "0.75 eV": 45, "1 eV": 33, "1.25 eV": 22, "1.5 eV": 19, "2 eV": 12, "3 eV": 7.6, "5 eV": 3.3}, "plasmonic_quality_−ε1/ε2_at_633_nm": 0.51, "colour_CIELAB": {"L*": 80, "a*": -1, "b*": 9, "C*": 9}, "sunlight_absorbed_by_an_opaque_piece_percent": 39, "daylight_through_a_10_nm_film_percent": 38, "width_of_hyperbolic_range_eV": 0.0, "absorption_of_a_small_sphere_in_water_um2_per_um3": {"400 to 700 nm": 28, "700 to 1350 nm": 6.2}, "mean_interband_ε2_from_800_to_2500_nm": 35}, "ground_state": {"method": "r²SCAN", "program": "dft", "energy_above_hull_meV_per_atom": 46, "magnetic_order": "none"}, "notes_on_the_results": {"notes": ["The free electrons' plasma energy is 3.18 eV (3.8 along b, 3.2 along c and 2.3 perpendicular to the bc plane). The plasmon is given for light polarised in the direction in which the crystal conducts best. With the transitions between bands, the lowest plasmon lies at 6.67 eV, where that polarisation's ε₁ rises through zero and ε₂, with the free electrons' part, is 1.8.", "For light polarised in the direction in which the crystal conducts best, the ε₂ of the transitions between bands is already over 1 at 0.3 eV, the lowest energy that is looked at, so no onset is given. A clear window, in which it stays under 1 just above the plasmon, is looked for only where the plasmon lies under 5 eV.", "At 633 nm, by axis, ε is −10 + 12i along b, −7.7 + 13i at 10° from c and −1.4 + 13i nearly perpendicular to the bc plane. Depending on the polarisation, the reflectance runs from 49 to 67%, a contrast of 18 points.", "Between 0.5 and 5 eV, a small sphere of it in water absorbs with its most prominent peak at 4.92 eV, where its cross-section for each volume is 116 μm² per μm³ and ε is −2.0 + 2.7i for the polarisation that absorbs most. The sphere's plasmon needs ε₁ near −3.5 and a small ε₂.", "From 6.68 eV to 7.54 eV, ε₁ is negative for one polarisation and positive for another, and that is the widest of several such stretches. But to count as hyperbolic it has to be larger in size than ε₂ in both, and no such range is 0.05 eV wide. Within that stretch it comes nearest at 6.92 eV, where ε is −0.17 + 2.2i at 51° from c and 0.20 + 1.9i along b.", "The remaining notes are on the crystal's structure and ground state.", "Another structure of this formula, one from Alexandria in space group C2/m too but with its atoms arranged differently, lies 11 meV per atom below the crystal."]}, "run_times": {"this_property": ["r²SCAN single point with independent-particle optics (9 atoms, 240 k-points, 120-point k-mesh for the optics, 149 bands, k·p interpolation between the k-points): 67 s on 4 vCPUs (AMD EPYC)."]}}